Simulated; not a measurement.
{"formula": "Pt2Al3", "space_group": "P-3m1", "property": "relaxed structure and ground state", "method": {"name": "vdW-DF2", "program": "VASP 6.6.1", "in_general": "The crystal is relaxed with density functional theory in VASP, a plane-wave PAW code, using vdW-DF2, a nonlocal van der Waals functional, with spin. DFT starts from a learned potential's guess (PET-MAD or PET-OMat) where that lies near the starting structure, and from the starting structure too where the guess goes far. A few collinear magnetic orders are tried wherever a moment survives, and the relaxation keeps the starting symmetry unless such an order lowers it. All this is at 0 K, for perfectly ordered crystals, without zero-point energy, spin–orbit coupling or a Hubbard U. VASP gives the energies, forces and stresses, and our own optimiser moves the atoms and the cell, with the stress corrected for the finite cutoff."}, "values": {"volume_Å3_per_atom": 17.37, "density_g_per_cm3": 9.01, "formation_energy_eV_per_atom": -1.001, "band_gap_eV": 0.0, "magnetic_order": "none"}, "structure": {"cell": {"a": 4.308, "c": 5.404}, "sites": [["Pt", "2d", "1/3", "2/3", 0.1791], ["Al", "1a", 0, 0, 0], ["Al", "2d", "1/3", "2/3", 0.6493]], "relaxed_in": "vdW-DF2", "starting_structure": "a calculated one from the Materials Project", "before_relaxation": {"space_group": "P-3m1", "cell": {"a": 4.207, "c": 5.189}, "sites": [["Pt", "2d", "1/3", "2/3", 0.1661], ["Al", "1a", 0, 0, 0], ["Al", "2d", "1/3", "2/3", 0.6468]]}}, "notes_on_the_results": {"notes": ["Relaxed Pt₂Al₃: space group P-3m1, 5 atoms in the primitive cell, 17.37 Å³ per atom, 9.01 g/cm³", "Neighbours: Pt has 8 Al at 2.54 to 2.86 Å. Al1 has 6 Pt at 2.67 Å and 6 Al at 3.13 Å. Al2 has 5 Pt (1 at 2.54, 3 at 2.65 and 1 at 2.86 Å) and 6 Al (3 at 2.96 and 3 at 3.13 Å). The shortest Pt–Pt distance is 3.15 Å.", "Formation energy: −1.001 eV per atom, from fcc Pt (space group Fm-3m) and fcc Al (space group Fm-3m).", "Magnetism: no moments. No lower state came from starting with parallel spins.", "Band gap (vdW-DF2): none, so it is a metal. The density of states at the Fermi level, averaged over about 0.1 eV, is 0.20 per eV per atom."]}, "run_times": {"this_calculation": ["VASP, vdW-DF2 single point, 4 runs (5 atoms): from 20 s (72 k-points, spin-polarised, light settings) to 39 s (486 k-points) on 16 vCPUs, summing to 1.9 min.", "The learned potential PET-OMat, finite-difference Hessian to precondition DFT's relaxation (5 atoms): 9 s on 4 vCPUs (Intel Xeon).", "VASP, vdW-DF2 relaxation (5 atoms, 288 k-points, 4 steps): 1.9 min on 16 vCPUs (Intel Xeon).", "VASP, vdW-DF2 single point with band energies (5 atoms, 486 k-points, bands at 131 k-points): 51 s on 16 vCPUs (AMD EPYC).", "Together these used 74 vCPU-minutes."]}}